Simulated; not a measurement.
{"formula": "Ca2Pt3GeSi4", "space_group": "P-4m2", "property": "plasma frequency and Fermi velocity", "method": {"name": "r²SCAN", "program": "The DFT code and BoltzTraP2 26.3.1", "known_error": "In our tests on 28 metals, its plasma frequencies missed the measured ones by 13% in the median and were mostly too high, most of all in the magnets Fe and FeSn, at 1.7 and 2.6 times the measured."}, "notes": ["BoltzTraP2 interpolated the bands from 720 irreducible k-points. The sums over the Fermi surface are at 300 K, without spin–orbit coupling. The plasma frequency is Drude's, unscreened. All electrons are taken to have one mean free path λ, which isn't calculated. Correlations that make electrons heavier are left out."], "structure": {"cell": {"a": 4.205, "c": 10.007}, "sites": [["Ca", "2g", 0, 0.5, 0.2539], ["Pt", "1a", 0, 0, 0], ["Pt", "2g", 0, 0.5, 0.6227], ["Ge", "1b", 0.5, 0.5, 0], ["Si", "1c", 0.5, 0.5, 0.5], ["Si", "1d", 0, 0, 0.5], ["Si", "2g", 0, 0.5, 0.8602]], "relaxed_in": "r²SCAN", "starting_structure": "a calculated one from the Alexandria database"}, "values": {"plasma_frequency_eV": 4.86, "rms_fermi_velocity_1e5_m_per_s": 6.49, "resistivity_times_mean_free_path_1e-16_ohm_m2": 14.8, "lowest_plasma_frequency_eV": 2.42, "highest_plasma_frequency_eV": 5.7, "resistivity_times_mean_free_path_along_best_axis_1e-16_ohm_m2": 11.1, "resistivity_times_mean_free_path_along_worst_axis_1e-16_ohm_m2": 45.6}, "ground_state": {"method": "r²SCAN", "program": "dft", "energy_above_hull_meV_per_atom": 47, "magnetic_order": "none"}, "notes_on_the_results": {"notes": ["The plasma frequency is 5.70 eV in the ab plane and 2.42 along c, with a root mean square of 4.86. On their own k-mesh, these sums have 0.38 states per eV and atom at the Fermi level.", "The resistivity times λ is 11.1 × 10⁻¹⁶ Ω m² in the ab plane and 45.6 along c, with a harmonic mean of 14.8."]}, "run_times": {"this_property": ["r²SCAN single point with band energies (10 atoms, 256 k-points, bands at 50 k-points): 23 s on 4 vCPUs (AMD EPYC).", "r²SCAN single point with band energies, 6 runs (10 atoms, 256 k-points): from 12 s (bands at 126 k-points) to 23 s (bands at 720 k-points) on 16 vCPUs (AMD EPYC), summing to 1.7 min.", "BoltzTraP2, band interpolation and Boltzmann transport, 4 runs (10 atoms, 5 bands): from 4 s (50 irreducible k-points) to 6 s (720 irreducible k-points) on 4 vCPUs (AMD EPYC), summing to 20 s.", "Together these used 30 vCPU-minutes."]}}